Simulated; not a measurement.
{"formula": "AuInGa2", "space_group": "P2_1/m", "property": "orbital make-up of the electronic states", "method": {"name": "r²SCAN, with Löwdin's projections of the states", "program": "our DFT code", "known_error": "In our tests on 61 crystals, our DFT code and VASP agreed within 0.05 eV on a centre and 1 point on a share nine times in ten, but another choice of orbitals often changes a share by 10 to 60% of itself, and typically moves a centre by 0.1 eV, or by 0.3 for an early metal's d and 0.7 for a metal's p."}, "notes": ["Our DFT code projects the states on free atoms' orbitals, made orthogonal by Löwdin's method, and our own script averages over energy, so counts and shares are approximate.", "A shell's centre is the mean energy of the middle 80% of its filled states, over all its element's atoms, and its marks are the means around their 10% and 90% points. Its count includes its share of the bonds, so a formally empty shell has one too.", "Energies are from the Fermi level, and states are counted down to −12 eV, or −17 for In 5s, In 5p, Ga 4s and Ga 4p. A shell may have gaps between its marks, so its centre is a mean and needn't be a level. Weight in a distant band can pull a mark far out, and the centre too.", "Densities of states are of both spins, and are converged to about 5%, except beside narrow peaks and in dips. Those at the Fermi level are averaged over about 0.1 eV, so beside a steep edge they take in its tail.", "The rest of the states lies in shells that aren't named, such as most elements' outer s, or in no orbital, as between the atoms. Most metals' empty p shells aren't projected on, so their neighbours' counts and shares take in part of that weight.", "These states are calculated without spin–orbit coupling, which would split Au 5d and In 5p."], "values": {"filled_shells": {"Au 5d": {"electrons_per_atom": 9.5, "centre_eV": -5.47, "lower_mark_eV": -6.6, "upper_mark_eV": -3.9}, "In 5s": {"electrons_per_atom": 1.2, "centre_eV": -5.07, "lower_mark_eV": -9.0, "upper_mark_eV": -1.2}, "In 5p": {"electrons_per_atom": 1.8, "centre_eV": -4.17, "lower_mark_eV": -8.9, "upper_mark_eV": -0.6}, "Ga 4s": {"electrons_per_atom": 1.2, "centre_eV": -5.94, "lower_mark_eV": -9.6, "upper_mark_eV": -1.4}, "Ga 4p": {"electrons_per_atom": 2.0, "centre_eV": -3.86, "lower_mark_eV": -8.3, "upper_mark_eV": -0.6}}, "states_at_the_fermi_level_per_eV_per_atom": 0.32, "mean_states_per_eV_per_atom_in_ranges_from_the_fermi_level": {"−1.5 to 0 eV": 0.36, "−0.3 to 0 eV": 0.33, "0 to 0.3 eV": 0.33, "0 to 1.5 eV": 0.33}, "shares_at_the_fermi_level_percent": {"Ga 4p": 42, "In 5p": 20, "Ga 4s": 16, "In 5s": 9, "Au 5d": 6, "the rest": 7}, "states_at_the_fermi_level_per_eV_per_atom_of_its_element": {"Au 5d": 0.081, "In 5s": 0.11, "In 5p": 0.25, "Ga 4s": 0.098, "Ga 4p": 0.26}}, "structure": {"cell": {"a": 4.099, "b": 8.191, "c": 4.859, "beta": 102.7}, "sites": [["Au", "2e", 0.2757, 0.25, 0.4746], ["In", "2e", 0.9153, 0.25, 0.9024], ["Ga", "4f", 0.3494, 0.5371, 0.731]], "relaxed_in": "r²SCAN", "starting_structure": "a calculated one from the Alexandria database"}, "ground_state": {"method": "r²SCAN", "program": "our DFT code", "energy_above_hull_meV_per_atom": 109, "magnetic_order": "none"}, "notes_on_the_results": {"notes": ["Within 1.5 eV of the Fermi level the density of states, per eV and atom and averaged over about 0.1 eV, is highest (0.40) at −0.85 eV. Within 1.5 eV of the Fermi level it is lowest (0.28) at +0.55 eV."]}, "run_times": {"this_property": ["Our DFT code, r²SCAN single point with density of states (8 atoms, 360 k-points, 1,904-point k-mesh for the density of states): 35 s on 16 vCPUs (AMD EPYC)."]}}